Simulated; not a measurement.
{"formula": "Nb7B4C4", "space_group": "Immm", "property": "vacancy", "of": {"defect": "C vacancy", "site": ["C", "4j", 0.5, 0, 0.2848], "charge": 0}, "method": {"name": "r²SCAN supercell, relaxed in a fixed cell", "program": "dft", "known_error": "In 25 pure metals the vacancy's energy was 0.3 eV from the measured one on average and up to 1.1 eV off; no alloy or metallic compound was checked, and of magnetic compounds only two oxides, whose O vacancies were 0.3 and 0.9 eV too high."}, "notes": ["It is in a supercell of 135 atoms that repeats every 9.4 Å.", "In the compound the chemical potential of C is at most its element's, and wherever it is lower, the vacancy costs less by as much.", "An element's sites are numbered in the order in which the structure lists them."], "values": {"formation_energy_with_its_atom_put_in_its_element_eV": 1.22, "the_same_with_no_atom_moved_eV": 1.55, "element_as": "graphite (space group P6_3/mmc)", "change_of_net_moment_muB": 0.0}, "structure": {"cell": {"a": 3.148, "b": 3.225, "c": 32.293}, "sites": [["Nb", "2a", 0, 0, 0], ["Nb", "4j", 0.5, 0, 0.0816], ["Nb", "4j", 0.5, 0, 0.2142], ["Nb", "4j", 0.5, 0, 0.3527], ["B", "4i", 0, 0, 0.4717], ["B", "4j", 0.5, 0, 0.4424], ["C", "4j", 0.5, 0, 0.1473], ["C", "4j", 0.5, 0, 0.2848]], "relaxed_in": "r²SCAN", "starting_structure": "a measured one from the Crystallography Open Database"}, "ground_state": {"method": "r²SCAN", "program": "dft", "energy_above_hull_meV_per_atom": 0, "magnetic_order": "none"}, "notes_on_the_results": {"notes": ["Of the sites that DFT relaxed, the cheapest is C2.", "Relaxing moves the nearest atoms: 6 Nb by 0.08 Å outwards on average.", "A learned potential (PET-OMat) gave DFT its first guesses, and found no other low minimum by pushing the atoms around this vacancy. Also relaxed: C1, 0.05 eV higher (its largest move is Nb's 0.07 Å)."]}, "run_times": {"this_property": ["Choice of a supercell: 1 s on 16 vCPUs (Intel Xeon).", "The learned potential PET-OMat, relaxations of a supercell with a vacancy (134 atoms, 2 defect positions): 39 s on 16 vCPUs (Intel Xeon).", "r²SCAN relaxation in a fixed cell, 3 runs (15 k-points): from 71 s (135 atoms, 4 steps) to 2.0 min (134 atoms, 7 steps) on 16 vCPUs (AMD EPYC), summing to 5.3 min.", "r²SCAN single point, 9 runs: from 54 s (15 atoms, 1,080 k-points) to 4.8 min (134 atoms, 120 k-points) on 16 vCPUs (AMD EPYC), summing to 21 min.", "r²SCAN single point (15 atoms, 135 k-points): 25 s on 4 vCPUs (AMD EPYC).", "Together these used 7.1 vCPU-hours.", "Its runs, timed or not, include those on the perfect crystal, but not any shared ones behind its element's energy."]}}